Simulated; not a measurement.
{"formula": "Nb5Pt", "space_group": "Cmmm", "property": "electric field gradients and quadrupole couplings", "method": {"name": "r²SCAN", "program": "dft", "known_error": "These runs use's own PAW data, which differ from the ground state's."}, "notes": ["The gradients are for atoms at rest. Vzz is the tensor's principal value of largest size. A coupling is the size of eQVzz/h, for the isotope's tabulated quadrupole moment Q (Stone, IAEA, INDC(NDS)-0833, 2021). A site's number counts its element's sites in the structure's order.", "Spin–orbit coupling is left out, which can move the gradients at and beside Pt. In our tests it moved some heavy elements' by next to nothing, and Bi's in Bi₂Se₃ by over half.", "We haven't compared a gradient at Pt with measurement, so the known error doesn't cover it."], "caution": "Some of these results are doubtful; see the notes after them.", "values": {"sites": {"Nb1": {"Vzz_1e21_V_per_m2": -12.0, "asymmetry": 0.02, "isotope": "93Nb", "quadrupole_coupling_size_MHz": 93.1, "highest_NQR_line_MHz": 15.5}, "Nb2": {"Vzz_1e21_V_per_m2": -1.45, "asymmetry": 0.71, "isotope": "93Nb", "quadrupole_coupling_size_MHz": 11.2, "highest_NQR_line_MHz": 1.79}, "Nb3": {"Vzz_1e21_V_per_m2": 4.6, "asymmetry": 0.9, "isotope": "93Nb", "quadrupole_coupling_size_MHz": 35.6, "highest_NQR_line_MHz": 5.53}, "Pt": {"Vzz_1e21_V_per_m2": -4.64, "asymmetry": 0.51, "Vzz_axis": "along c"}}}, "structure": {"cell": {"a": 4.605, "b": 9.86, "c": 4.613}, "sites": [["Nb", "2a", 0, 0, 0], ["Nb", "4i", 0, 0.3325, 0], ["Nb", "4j", 0, 0.1657, 0.5], ["Pt", "2c", 0.5, 0, 0.5]], "relaxed_in": "r²SCAN", "starting_structure": "a calculated one from the Alexandria database"}, "ground_state": {"method": "r²SCAN", "program": "dft", "energy_above_hull_meV_per_atom": 86, "magnetic_order": "none"}, "notes_on_the_results": {"notes": ["By Löwdin's projections in the DFT code, Pt's d orbitals hold 8.73 electrons, and dxy + dx²−y² − (dxz + dyz)/2 − dz² is −0.02, with z along the axis of Vzz. These counts move charge from anions to cations, so they compare only between sites with like neighbours, and to about 0.03 electron. A positive imbalance makes Vzz more positive, but uneven p orbitals, which aren't counted, often outweigh it.", "The gradient at Pt is what is left of large parts that cancel.", "At Nb1, Nb2 and Nb3, a coarser mesh of k-points may change the gradient by up to a quarter, or by 0.04 × 10²¹ V/m² where it is small.", "Where the asymmetry is near 1, Vzz's sign and axis say little.", "The remaining notes are on the crystal's structure and ground state.", "Another structure of this formula, one from Alexandria in space group Cmmm too but with its atoms arranged differently, lies 24 meV per atom below the crystal."]}, "run_times": {"this_property": ["r²SCAN single point with electric field gradients (6 atoms, 3,888 k-points): 60 s on 4 vCPUs (Intel Xeon).", "r²SCAN single point with electric field gradients on a coarser k-mesh as a check (6 atoms, 1,890 k-points): 89 s on 4 vCPUs (Intel Xeon).", "r²SCAN single point (6 atoms, 864 k-points): 27 s on 4 vCPUs (Intel Xeon).", "Together these used 12 vCPU-minutes."]}}